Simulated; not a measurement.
{"material": "amorphous SiO₂/largely crystalline HfO₂ with an oxide layer of 75% Pr and 25% P", "family": "dipole layers between amorphous silica and largely crystalline hafnia", "design": {"dopant": "Pr", "codopant": "P", "share": 25}, "added_cations_1e14_per_cm2": {"P": 1.81, "Pr": 5.44}, "method": "Learned potentials made this structure. NEP89 quenched the two films, and PET-MAD relaxed them, and then, with every mass set to 25 u, melted the middle of the stack at 5000 K, held it at 3200 K for 4.5 ps, cooled it to 1400 K in 9 ps and then to 100 K, and relaxed it. r²SCAN in our DFT code at 500 eV (PAW, Γ point, dipole correction) then relaxed it for up to 12 steps, towards 0.12 eV/Å. Atoms tagged 0 stayed where the potentials put them, and those tagged 2 moved as one body. The undoped stacks' and crystalline oxides' values were calculated beforehand in our DFT code, with the same PAW files. A threshold shift is the vacuum step of a blank, which is the same stack with a layer of HfO₂, less this stack's. The learned potential is poor for open 4f shells, so it melted La in place of Pr, and only the DFT relaxation tells the two apart. There Pr is trivalent, with its 4f electrons held in the core, so their levels are left out of the gap. In trials with P alone, no chain of bonds joined the silica to the hafnia in 3 of 16 cells. The shift of such a cell is that of two separate faces with the oxide between them, and not of a bonded gate stack.", "check_against_measurements": "This method missed its check: for six elements, differences between mean shifts were 0.32 V off, where 0.25 was allowed and predicting no change gives 0.44. That supports a large change's direction, and not its size. The other quantities are unchecked. No measured shift was compared for P. No measured shift was compared for Pr.", "limits": "There is no silicon channel, gate metal or fixed charge, and the layer was put at the interface by hand. The potentials have no explicit long-range electrostatics. PET-MAD's energies favour large dipoles more than r²SCAN's do, so it probably exaggerates differences between layers. The slab's free faces can set its gap. The melt's height is fixed by an assumed volume for each oxide, which the added thickness mostly repeats.", "note": "This is one small glass. Its step scatters from glass to glass by 0.6 to 1.2 V, depending on the layer, so only the mean of many is a prediction. A state's shares are as our DFT code divides it among the atoms, and another division would give other shares.", "caution": "Some of these results are doubtful; see the notes after them.", "zero_of_the_shifts": "The blank only adds HfO₂ to HfO₂, which should shift nothing, yet its vacuum step lies 0.26 ± 0.05 V from that of the stack with no layer, for an unknown cause. So the zero of these shifts is unsure by about that much, and those from the blank were mostly more negative than the measured ones.", "threshold_shift_of_all_cells_V": {"mean": -0.484, "standard_error": 0.085, "cells": 127, "mean_from_the_stack_with_no_layer": -0.223}, "r2SCAN": {"vacuum_step_hafnia_less_silica_eV": -1.212, "slab_gap_eV": 4.442, "highest_filled_state_shares": {"O": 0.95, "Si": 0.0, "Hf": 0.03, "Pr": 0.01, "P": 0.0}, "lowest_empty_state_shares": {"O": 0.4, "Si": 0.0, "Hf": 0.6, "Pr": 0.0, "P": 0.0}, "threshold_shift_V": 0.205, "largest_force_left_eV_per_angstrom": 0.061, "dopants": {"P": {"effective_coordination_number": 3.96, "oxygen_bond_angstrom": 1.541, "share_of_its_oxygens_on_Si": 0.12, "share_of_its_oxygens_on_Hf": 0.62}, "Pr": {"effective_coordination_number": 5.84, "oxygen_bond_angstrom": 2.448, "share_of_its_oxygens_on_Si": 0.28, "share_of_its_oxygens_on_Hf": 0.72}}, "Si_O_Si_bridges": 43, "oxygens_on_one_Si": 10, "O_O_bonds": 0}, "structure_from_the_learned_potentials": {"cell_angstrom": [10.5, 10.5, 30.0], "elements": "O Si O Si O O O O O O Si O Si O O O O Si O Si O O O Si O O Si O O O O Si Si Si O O Si O Si O O O O O O O Si Si Si O Si O Si Si O Si O O O O Si O Si Si O O O O O O Si O O Hf O O Hf Hf Hf Hf O Hf O O Hf O Hf Hf Hf Hf O Hf O O O Hf O O Hf Hf O O O O O O O O O O O Hf Hf O O O O O Hf O Hf Hf O Hf Hf O O O Hf O O O O O O O Hf O O O O O O O O O O O O Pr O O P Pr Pr O O O P Pr Pr O Pr O O O", "tags": "0111001110100100101001000110011000001110001100011101000001111011111110112112122221121222211112211221122221221212112122212112111222211211111212111111111111111111111111", "positions_angstrom": [[3.092, 1.121, 7.752], [0.946, 9.333, 10.511], [5.591, 5.859, 9.384], [6.797, 8.396, 11.323], [2.183, 6.984, 5.961], [3.866, 6.94, 8.002], [1.861, 2.182, 9.794], [10.298, 8.368, 9.86], [3.258, 1.094, 11.691], [9.058, 6.115, 8.67], [1.539, 7.732, 12.914], [5.565, 9.463, 7.594], [1.804, 0.98, 8.718], [10.414, 5.937, 10.756], [3.583, 2.873, 5.938], [0.832, 9.074, 6.6], [9.07, 2.15, 10.64], [8.568, 6.41, 7.16], [2.008, 10.016, 9.448], [7.041, 9.083, 8.156], [3.903, 4.361, 8.235], [1.934, 8.526, 11.536], [1.005, 6.893, 8.273], [4.42, 4.039, 6.721], [9.868, 6.897, 6.271], [7.129, 6.8, 11.243], [8.044, 10.318, 13.512], [9.535, 0.22, 5.592], [8.294, 2.97, 8.221], [0.765, 2.275, 12.162], [4.066, 5.553, 13.489], [8.001, 0.454, 6.124], [0.483, 0.132, 6.326], [3.167, 1.306, 6.147], [6.786, 10.088, 5.386], [8.024, 4.979, 6.537], [3.873, 4.966, 11.986], [7.604, 4.295, 10.344], [5.858, 1.31, 15.056], [7.524, 7.674, 7.402], [7.779, 2.079, 5.946], [0.487, 0.898, 7.773], [6.946, 9.014, 9.764], [10.362, 7.831, 12.837], [7.997, 10.326, 7.654], [5.934, 3.531, 6.928], [3.774, 6.914, 6.357], [7.808, 2.757, 9.801], [2.223, 2.292, 11.43], [2.456, 8.034, 14.154], [7.532, 3.424, 6.87], [5.446, 4.644, 11.644], [3.947, 5.738, 9.108], [5.308, 9.598, 5.997], [4.627, 8.132, 5.646], [0.841, 7.464, 6.749], [4.285, 0.281, 5.58], [6.508, 4.824, 16.759], [5.315, 8.829, 11.786], [0.097, 0.04, 11.091], [9.974, 1.382, 11.736], [4.343, 5.45, 5.893], [10.324, 6.807, 9.404], [6.479, 5.4, 10.646], [6.507, 1.81, 9.972], [1.361, 6.035, 12.867], [2.948, 3.652, 11.89], [3.305, 5.802, 10.598], [9.133, 0.914, 13.019], [1.712, 0.873, 5.515], [10.319, 6.257, 12.333], [7.806, 9.239, 12.277], [3.701, 3.099, 22.607], [5.51, 4.71, 15.003], [7.78, 10.192, 18.728], [8.902, 8.346, 24.561], [1.14, 8.514, 19.269], [10.199, 3.094, 24.19], [2.287, 8.347, 23.089], [4.951, 3.095, 24.191], [6.422, 10.095, 22.799], [6.63, 1.292, 18.39], [5.372, 1.869, 19.963], [8.951, 6.594, 22.604], [8.838, 9.956, 20.468], [8.901, 1.348, 24.561], [10.198, 6.594, 24.189], [10.2, 10.094, 24.19], [7.536, 1.345, 23.086], [1.123, 4.64, 19.212], [2.538, 8.311, 20.898], [3.328, 10.388, 16.752], [7.903, 2.916, 18.645], [8.951, 10.094, 22.604], [3.653, 8.348, 24.565], [5.792, 6.508, 17.733], [10.424, 0.704, 17.58], [3.652, 4.852, 24.565], [2.286, 4.848, 23.09], [3.96, 3.197, 20.455], [4.839, 7.61, 19.292], [0.843, 4.845, 24.612], [3.652, 1.348, 24.564], [8.902, 4.847, 24.562], [1.174, 6.597, 22.801], [2.091, 6.541, 18.98], [8.952, 3.095, 22.603], [6.095, 8.344, 24.609], [7.662, 6.69, 18.549], [6.424, 3.094, 22.801], [2.082, 1.684, 17.134], [4.95, 10.094, 24.19], [1.426, 1.354, 19.179], [7.563, 8.401, 21.013], [6.094, 1.345, 24.612], [4.756, 4.939, 19.791], [1.173, 3.095, 22.802], [1.173, 10.097, 22.801], [7.537, 4.845, 23.086], [8.038, 1.336, 20.919], [2.286, 1.346, 23.09], [8.432, 6.594, 20.367], [9.872, 5.152, 20.063], [7.536, 8.346, 23.086], [3.609, 6.493, 20.415], [0.26, 10.361, 20.063], [2.581, 3.183, 19.023], [3.701, 10.096, 22.606], [4.95, 6.594, 24.19], [6.422, 6.595, 22.799], [3.702, 6.598, 22.605], [0.084, 2.784, 19.682], [7.561, 4.812, 20.999], [0.844, 8.345, 24.613], [3.429, 8.475, 16.514], [0.545, 4.846, 17.342], [8.755, 3.248, 20.435], [2.669, 1.361, 20.861], [0.017, 2.27, 15.638], [0.844, 1.344, 24.614], [2.412, 4.833, 21.003], [6.094, 4.844, 24.612], [0.462, 8.117, 17.424], [9.844, 8.044, 20.006], [7.725, 4.147, 14.533], [2.451, 10.026, 18.693], [9.014, 6.147, 15.412], [6.328, 7.918, 16.494], [1.416, 0.023, 15.585], [1.881, 6.7, 16.292], [4.332, 5.966, 16.136], [6.786, 6.314, 14.101], [8.15, 5.611, 14.277], [8.604, 8.59, 16.85], [4.883, 0.295, 10.46], [6.827, 1.498, 16.379], [4.699, 0.154, 15.266], [8.405, 9.538, 14.856], [0.763, 1.172, 16.361], [4.852, 8.135, 14.614], [8.92, 3.807, 16.686], [4.897, 0.268, 18.008], [4.335, 9.991, 20.239], [9.01, 5.537, 12.961], [6.673, 0.712, 13.759], [5.174, 2.769, 14.812]]}, "structure_after_r2SCAN": {"cell_angstrom": [10.5, 10.5, 30.0], "elements": "O Si O Si O O O O O O Si O Si O O O O Si O Si O O O Si O O Si O O O O Si Si Si O O Si O Si O O O O O O O Si Si Si O Si O Si Si O Si O O O O Si O Si Si O O O O O O Si O O Hf O O Hf Hf Hf Hf O Hf O O Hf O Hf Hf Hf Hf O Hf O O O Hf O O Hf Hf O O O O O O O O O O O Hf Hf O O O O O Hf O Hf Hf O Hf Hf O O O Hf O O O O O O O Hf O O O O O O O O O O O O Pr O O P Pr Pr O O O P Pr Pr O Pr O O O", "tags": "0111001110100100101001000110011000001110001100011101000001111011111110112112122221121222211112211221122221221212112122212112111222211211111212111111111111111111111111", "positions_angstrom": [[3.092, 1.121, 7.752], [0.867, 9.325, 10.444], [5.584, 5.845, 9.396], [6.822, 8.306, 11.268], [2.183, 6.984, 5.961], [3.866, 6.94, 8.002], [1.807, 2.167, 9.81], [10.192, 8.382, 9.798], [3.226, 1.073, 11.716], [9.058, 6.115, 8.67], [1.415, 7.739, 12.824], [5.565, 9.463, 7.594], [1.804, 0.98, 8.718], [10.471, 5.944, 10.731], [3.583, 2.873, 5.938], [0.832, 9.074, 6.6], [9.163, 2.177, 10.622], [8.568, 6.41, 7.16], [1.911, 9.999, 9.405], [7.041, 9.083, 8.156], [3.903, 4.361, 8.235], [1.827, 8.422, 11.414], [1.005, 6.893, 8.273], [4.42, 4.039, 6.721], [9.868, 6.897, 6.271], [7.201, 6.74, 11.184], [7.965, 10.29, 13.354], [9.535, 0.22, 5.592], [8.294, 2.97, 8.221], [0.77, 2.239, 12.209], [3.955, 5.618, 13.364], [8.001, 0.454, 6.124], [0.483, 0.132, 6.326], [3.167, 1.306, 6.147], [6.786, 10.088, 5.386], [8.024, 4.979, 6.537], [3.828, 4.955, 11.894], [7.637, 4.288, 10.352], [5.655, 1.202, 14.702], [7.524, 7.674, 7.402], [7.779, 2.079, 5.946], [0.487, 0.898, 7.773], [6.846, 8.978, 9.755], [10.236, 7.826, 12.75], [7.997, 10.326, 7.654], [5.934, 3.531, 6.928], [3.774, 6.914, 6.357], [7.886, 2.764, 9.804], [2.198, 2.26, 11.421], [2.382, 8.067, 14.006], [7.532, 3.424, 6.87], [5.421, 4.616, 11.627], [3.947, 5.738, 9.108], [5.308, 9.598, 5.997], [4.627, 8.132, 5.646], [0.841, 7.464, 6.749], [4.285, 0.281, 5.58], [6.326, 4.609, 16.473], [5.392, 8.627, 11.947], [0.065, -0.007, 11.155], [9.98, 1.37, 11.751], [4.343, 5.45, 5.893], [10.316, 6.816, 9.384], [6.488, 5.357, 10.629], [6.6, 1.839, 10.041], [1.208, 6.025, 12.978], [2.918, 3.642, 11.841], [3.268, 5.812, 10.569], [9.051, 0.93, 12.997], [1.712, 0.873, 5.515], [10.224, 6.236, 12.291], [7.847, 9.291, 12.058], [3.494, 2.983, 22.157], [5.34, 4.55, 14.77], [7.566, 10.047, 18.29], [8.695, 8.229, 24.112], [0.931, 8.388, 18.763], [9.992, 2.978, 23.74], [2.08, 8.23, 22.639], [4.744, 2.978, 23.741], [6.215, 9.978, 22.349], [6.423, 1.158, 17.987], [5.153, 1.744, 19.55], [8.744, 6.477, 22.154], [8.638, 9.841, 20.021], [8.695, 1.231, 24.111], [9.992, 6.478, 23.739], [9.993, 9.977, 23.74], [7.329, 1.228, 22.636], [0.926, 4.518, 18.787], [2.295, 8.191, 20.452], [3.134, 10.199, 16.311], [7.698, 2.773, 18.234], [8.744, 9.977, 22.154], [3.446, 8.231, 24.115], [5.544, 6.26, 17.495], [10.252, 0.574, 17.135], [3.445, 4.735, 24.116], [2.079, 4.731, 22.64], [3.746, 3.087, 19.994], [4.674, 7.545, 19.013], [0.636, 4.728, 24.162], [3.445, 1.232, 24.114], [8.695, 4.73, 24.112], [0.967, 6.48, 22.351], [1.89, 6.421, 18.535], [8.746, 2.979, 22.153], [5.888, 8.228, 24.16], [7.455, 6.467, 18.191], [6.217, 2.978, 22.351], [1.906, 1.552, 16.698], [4.743, 9.978, 23.741], [1.213, 1.234, 18.723], [7.396, 8.275, 20.581], [5.888, 1.228, 24.162], [4.518, 4.863, 19.235], [0.966, 2.979, 22.352], [0.966, 9.98, 22.352], [7.33, 4.728, 22.636], [7.828, 1.216, 20.474], [2.079, 1.23, 22.64], [8.27, 6.463, 19.967], [9.713, 5.028, 19.71], [7.329, 8.229, 22.637], [3.379, 6.41, 19.993], [0.056, 10.234, 19.62], [2.376, 3.061, 18.572], [3.494, 9.98, 22.156], [4.743, 6.478, 23.74], [6.216, 6.478, 22.349], [3.495, 6.481, 22.156], [-0.142, 2.674, 19.179], [7.351, 4.686, 20.552], [0.637, 8.229, 24.164], [3.316, 8.302, 16.303], [0.345, 4.707, 16.933], [8.557, 3.128, 20.003], [2.453, 1.265, 20.415], [-0.142, 2.168, 15.228], [0.637, 1.228, 24.164], [2.236, 4.704, 20.558], [5.888, 4.727, 24.162], [0.32, 7.98, 16.927], [9.566, 7.951, 19.355], [7.587, 3.996, 14.251], [2.241, 9.913, 18.254], [8.789, 5.999, 15.254], [6.126, 7.663, 16.24], [1.234, -0.085, 15.118], [1.785, 6.497, 15.887], [4.122, 5.719, 15.958], [6.629, 6.17, 13.876], [7.982, 5.472, 14.078], [8.386, 8.295, 16.637], [5.263, 0.455, 11.178], [6.634, 1.411, 15.983], [4.554, -0.008, 14.834], [8.077, 9.49, 14.708], [0.597, 1.05, 15.92], [4.788, 7.937, 14.347], [8.793, 3.6, 16.336], [4.682, 0.181, 17.563], [4.078, 9.874, 19.781], [8.908, 5.468, 12.814], [6.513, 0.683, 13.353], [4.956, 2.635, 14.403]]}, "notes_on_the_results": {"known_limit": "Where our DFT code holds a lanthanide's 4f shell in the core, it uses pslibrary's PAW files with an added f projector. That projector was set by agreement with VASP, so a repeat in VASP isn't wholly independent. "}, "run_times": ["melt and quench of 2 cells with the learned potential PET-MAD, 64 runs (166 atoms): 2,110 to 5,185 s each on 4 vCPUs (AMD EPYC, Intel Xeon).", "r²SCAN relaxation in our DFT code, 127 runs (166 atoms): 153 to 1,042 s each on 16 vCPUs (AMD EPYC, Intel Xeon).", "HSE06 single point in our DFT code, 4 runs (166 atoms): 473 to 722 s each on 16 vCPUs (AMD EPYC)."]}